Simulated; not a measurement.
{"formula": "CsLiSnS2", "space_group": "C2/m", "property": "relaxed structure and formation energy", "method": {"name": "r²SCAN+rVV10", "program": "dft"}, "notes": ["A learned potential took the relaxation's first steps, and DFT finished it. No distortion of lower symmetry was looked for, except any that an order of spins or orbitals brings, so the crystal may be unstable against one.", "The values with spin–orbit coupling rest on a further run, with no atom moved. All the others leave it out.", "The hull is built from a list of measured and predicted phases of these elements, in the same method. Most of those were relaxed by a learned potential and then loosely by DFT, which in a few left the potential's cell as it was.", "A label such as S1 counts that element's sites, in the structure's order.", "The formation energy is relative to bcc Cs, bcc Li, grey Sn and orthorhombic S₈.", "Our list of phases has no other structure of this formula, so none was compared.", "The gap in r²SCAN+rVV10 is typically 20 to 30% too narrow, by our tests."], "caution": "Some of these results are doubtful; see the notes after them.", "values": {"formation_energy_eV_per_atom": -1.137, "energy_above_hull_meV_per_atom": 17, "cohesive_energy_eV_per_atom": 3.54, "band_gap_eV": 1.7, "gap_is_direct": false, "least_direct_gap_eV": 1.93, "density_g_per_cm3": 3.85, "volume_Å3_per_atom": 27.87, "magnetic_order": "none", "formation_energy_with_spin_orbit_eV_per_atom": -1.134, "band_gap_with_spin_orbit_eV": 1.69, "least_direct_gap_with_spin_orbit_eV": 1.92, "dimensions_of_bonding": 3, "is_polar": false, "nearest_neighbours_Å": {"Li–S": 2.4, "Sn–S": 2.56, "Cs–S": 3.53}, "neighbours": {"Cs": "7 S at 3.53 to 4.01 Å, 2 Sn at 3.87 Å, 3 Li (1 at 3.91 and 2 at 3.96 Å) and 2 Cs at 3.98 Å [1 more S at 4.76 Å]", "Li": "4 S (2 at 2.40, 1 at 2.44 and 1 at 2.49 Å) [LiS₄ tetrahedron, angles 105 to 114°]", "Sn": "3 S (1 at 2.56 and 2 at 2.60 Å), 2 Li at 3.19 Å and 1 Sn at 3.22 Å", "S1": "1 Li at 2.49 Å, 2 Sn at 2.60 Å and 3 Cs (2 at 3.57 and 1 at 4.01 Å)", "S2": "3 Li (2 at 2.40 and 1 at 2.44 Å), 1 Sn at 2.56 Å and 4 Cs (2 at 3.53 and 2 at 3.90 Å)"}, "shortest_distances_of_other_pairs_Å": {"Li–Li": 2.76}, "lowest_mixture_of_other_formulas": [{"formula": "CsSnS2", "space_group": "Pnma", "share_of_atoms": 0.4, "formation_energy_eV_per_atom": -1.012, "structure_is_from": "Alexandria"}, {"formula": "Li2S", "space_group": "Fm-3m", "share_of_atoms": 0.3, "formation_energy_eV_per_atom": -1.511, "structure_is_from": "the Materials Project"}, {"formula": "Cs3SnS3", "space_group": "C2/c", "share_of_atoms": 0.233, "formation_energy_eV_per_atom": -1.268, "structure_is_by_analogy": true}, {"formula": "Sn", "share_of_atoms": 0.067}], "energy_above_that_mixture_meV_per_atom": 17}, "structure": {"cell": {"a": 14.995, "b": 3.979, "c": 10.09, "beta": 112.19}, "sites": [["Cs", "4i", 0.1145, 0, 0.2223], ["Li", "4i", 0.2032, 0, 0.9045], ["Sn", "4i", 0.4324, 0, 0.3327], ["S", "4i", 0.1719, 0, 0.6438], ["S", "4i", 0.3736, 0, 1.0593]], "relaxed_in": "r²SCAN+rVV10", "before_relaxation": {"source": "a calculated one from the Alexandria database", "space_group": "C2/m", "cell": {"a": 16.517, "b": 4.13, "c": 9.586, "beta": 96.36}, "sites": [["Cs", "4i", 0.149, 0, 0.297], ["Li", "4i", 0.2045, 0, 0.9271], ["Sn", "4i", 0.4204, 0, 0.2451], ["S", "4i", 0.1652, 0, 0.6716], ["S", "4i", 0.3526, 0, 0.9974]]}}, "notes_on_the_results": {"notes": ["The crystal's relaxation moved far from the starting structure.", "Through its 4 S, Li shares edges with 2 Li and 2 Sn, and corners with 2 Li (Li–S–Li 112°) and 1 Sn. Through its 3 S, Sn shares edges with 2 Li, and corners with 1 Li and 2 Sn (Sn–S–Sn 100°). That count leaves out Cs.", "The crystal's strongest bonds, judged by their lengths, formed layers before its relaxation, and now form a three-dimensional network. A bond that joins them, Sn–Sn, has shortened from 5.29 to 3.22 Å.", "No moments survive from a start with parallel spins.", "The band gap is indirect, from a point near k = (0, 0.1, 0) to the zone-boundary point k = (1, 0, 0). The least direct gap lies at a point near k = (0.83, 0, −0.08). Here k is in the reciprocal axes of the conventional cell."], "on_the_method": {"known_error": "On compounds with a large volume per atom in our tests, it missed measured formation enthalpies by 0.06 eV per atom and volumes by 1.7% on average. Its competing phases and elements may have used any of our builds. Put on one zero, their energies agreed within 0.13 meV per atom in nine of ten, but about one magnetic run in fifty ended in another state."}}, "run_times": {"relaxation_and_ground_state": ["The learned potential PET-MAD, first guess at the structure, which DFT may not use (10 atoms): 11 s on 4 vCPUs (Intel Xeon).", "r²SCAN+rVV10 single point, 2 runs (10 atoms): 7 s (24 k-points) and 16 s (36 k-points, spin-polarised) on 4 vCPUs (Intel Xeon).", "r²SCAN+rVV10 single point (10 atoms, 144 k-points): 5 s on 16 vCPUs (AMD EPYC).", "r²SCAN+rVV10 relaxation, 2 runs (10 atoms, 36 k-points): 3 s (2 steps) and 20 s (12 steps) on 16 vCPUs.", "r²SCAN+rVV10 single point with band energies (10 atoms, 36 k-points, bands at 82 k-points): 7 s on 16 vCPUs (Intel Xeon).", "r²SCAN+rVV10 single point with band energies, 2 runs (10 atoms, 36 k-points): 10 s (bands at 41 k-points) and 12 s (bands at 20 k-points) on 4 vCPUs (Intel Xeon).", "r²SCAN+rVV10+SOC single point with band energies (10 atoms, 24 k-points, bands at 14 k-points): 4 s on 16 vCPUs (AMD EPYC).", "Together these used 14 vCPU-minutes."]}}